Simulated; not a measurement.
{"film": "amorphous Ga–Zn oxide (Ga:Zn = 5:1)", "defect": "an oxygen vacancy", "method": "Plane-wave PAW DFT in VASP 6.6.1, with the potentials In_d, Ga_d_GW, Zn, O and H, at 450 eV, in a periodic amorphous cell of about 72 metal atoms, made self-consistent at the one k-point (¼, ¼, ¼). Each run begins with a rough one in PBEsol, which in a charged cell gives a BRMIX warning, as it starts from neutral atoms. Every run is a single point at a structure that r²SCAN relaxed in our DFT code, in a cell that a learned potential had quenched. A defect's structure is a minimum from a search about one site. It needn't be the lowest there, nor its charge the stable one. The cell has one defect for about 100 O, and a uniform background cancels any charge. Its O are matched to the perfect film's by the least movement, which also names any vacant site, and a distance from the defect is from the nearest of that site and its H. r²SCAN and LAK are meta-GGAs, and HSE06 is a screened hybrid. A shift is a core electron's binding energy, as XPS sees it, less its element's mean in the perfect cell. An initial-state shift has no hole, and is that of the depth of r²SCAN's 1s level, for the metals too. A shift with the hole comes from the cost in total energy of taking an electron from one atom's O 1s, In 3d, Ga 2p or Zn 2p shell and out of the cell, while the valence electrons relax, without spin, and the atoms and the other core electrons are held. That cost less the 1s level's depth is set against its mean over eight O, or two atoms of that metal, drawn at random from the perfect cell, and the difference is added to the initial-state shift. A defect's cell is aligned with the perfect one on the levels of the half of the atoms that lie furthest from the defect. The atoms described are any hydroxyl's O, the nearest metal to any H on metal and, where electrons are trapped, the nearby metal or pair of metals whose spheres gain most s electrons in r²SCAN. Beside an H, those must also match the metals that hold the electrons in our DFT code. If that leaves no O or no metal, the most changed one is added, which is that within 4 Å whose 1s level the defect moves most, up or down. In, Ga and Zn count as bonded to O within 2.65, 2.35 and 2.5 Å, and to H within 2.45, 2.2 and 2.25, and H to O within 1.3. Sites with no such form, which can be most of them, give no value. Two sites that lead to one form count once, and a quantity is over those that have it in all its methods.", "film's_making": "The film is modelled by 8 cubic, periodic and stoichiometric cells of 174 atoms, with no surface and no hydrogen of their own. A learned potential cooled each from a melt, at 10 K/ps from 1,900 to 700 K, at no pressure. r²SCAN relaxed the cells to zero pressure, though a cube keeps a shear stress of about 1 GPa, and aged them: it put a vacancy (neutral, and +2) or a proton at each O, or a hydride beside each metal atom, relaxed, undid that and relaxed again, and kept any form that was over 0.04 eV lower with no O–O or metal–metal bond. A wider search can still find lower ones. A sputtered or ALD film isn't made so, and its structure may differ.", "known_errors": "An initial-state shift can have the wrong sign beside a defect: in our first 450 or so defects, r²SCAN's hole added 0.4 to 1.0 eV at a hydroxyl, and took 0.3 to 1.0 eV from a metal with trapped electrons, 0.2 ± 0.1 from a hydride's metal and 0.1 ± 0.2 from an O beside a vacancy. Beside a charged defect that was alone, with no free carriers, the shifts would be roughly 0.2 eV higher for each positive charge and lower for each negative one, which can be 100% of them, and that isn't added. The few drawn atoms leave the zero of the shifts with a hole unsure by about 0.04 eV, or 8% of a shift of 0.5 eV. In five defects' cells, a cutoff of 600 eV or four k-points moved r²SCAN's shifts by at most 0.01 eV, or 2% of their mean size. Between gases, such shifts were within about 5% of those of PySCF with all electrons, though each metal had only two or three gases. No larger cell was tried, and no second code has repeated a film.", "lab_check": "Against hydroxyls' measured O 1s shifts in eight crystalline hydroxides and oxyhydroxides, r²SCAN's were 14% (0.16 eV) off on average, mostly too small, which passes our bar of 25%. LAK's and HSE06's were 12% off. In amorphous InGaZnO₄, ZnGa₂O₄ and ZnAl₂O₄, seven separations of O 1s from a metal's line, less the same in that metal's own oxide, were 92% (0.23 eV) off in r²SCAN, which misses that bar, though the sources themselves scatter by 0.1 to 0.3 eV. The shifts of metal–metal bonds in GaSe and InSe had the right sign and were 33% too small, but are too few for a test. No shift at a vacancy or a hydride was checked.", "summary_of": "XPS shifts", "density_g/cm³": 5.2, "cells": 8, "the Ga 2p shift of a metal with a share of the trapped electrons at charge 0, with the hole, in eV": {"values": 58, "how_many_of_those_are_of_a_form_that": {"leaves a lasting rearrangement of the film": 10}, "mean": {"r²SCAN": -0.4, "LAK": -0.42, "HSE06": -0.43}, "standard_deviation": {"r²SCAN": 0.25, "LAK": 0.26, "HSE06": 0.27}, "least": {"r²SCAN": -1.03, "LAK": -1.02, "HSE06": -1.06}, "most": {"r²SCAN": 0.06, "LAK": 0.1, "HSE06": 0.06}, "mean_by_the_atom's_neighbours,_or_for_a_hydroxyl's_H_by_its_O's": {"3 O (50 values)": {"r²SCAN": -0.39, "LAK": -0.41, "HSE06": -0.42}, "4 O (8 values)": {"r²SCAN": -0.45, "LAK": -0.46, "HSE06": -0.49}}}, "the Ga 2p shift of the most changed metal within 4 Å at charge +2, with the hole, in eV": {"values": 28, "how_many_of_those_are_of_a_form_that": {"leaves a lasting rearrangement of the film": 12, "lies over another that a wider search found at its site": 9}, "mean": {"r²SCAN": 0.49, "LAK": 0.48, "HSE06": 0.53}, "standard_deviation": {"r²SCAN": 0.31, "LAK": 0.31, "HSE06": 0.34}, "least": {"r²SCAN": -0.2, "LAK": -0.21, "HSE06": -0.2}, "most": {"r²SCAN": 1.16, "LAK": 1.16, "HSE06": 1.29}, "mean_by_the_atom's_neighbours,_or_for_a_hydroxyl's_H_by_its_O's": {"4 O (22 values)": {"r²SCAN": 0.55, "LAK": 0.55, "HSE06": 0.6}, "5 O (5 values)": {"r²SCAN": 0.08, "LAK": 0.08, "HSE06": 0.09}}}, "the O 1s shift of the most changed O within 4 Å at charge +2, with the hole, in eV": {"values": 35, "how_many_of_those_are_of_a_form_that": {"leaves a lasting rearrangement of the film": 16, "lies over another that a wider search found at its site": 9}, "mean": {"r²SCAN": 0.5, "LAK": 0.51, "HSE06": 0.52}, "standard_deviation": {"r²SCAN": 0.48, "LAK": 0.49, "HSE06": 0.5}, "least": {"r²SCAN": -0.61, "LAK": -0.57, "HSE06": -0.6}, "most": {"r²SCAN": 1.64, "LAK": 1.68, "HSE06": 1.72}, "mean_by_the_atom's_neighbours,_or_for_a_hydroxyl's_H_by_its_O's": {"Ga2Zn (6 values)": {"r²SCAN": 0.06, "LAK": 0.07, "HSE06": 0.07}, "Ga3 (20 values)": {"r²SCAN": 0.72, "LAK": 0.75, "HSE06": 0.76}, "Ga3Zn (5 values)": {"r²SCAN": 0.32, "LAK": 0.31, "HSE06": 0.34}}}, "the O 1s shift of the most changed O within 4 Å at charge 0, with the hole, in eV": {"values": 32, "how_many_of_those_are_of_a_form_that": {"leaves a lasting rearrangement of the film": 5}, "mean": {"r²SCAN": -0.38, "LAK": -0.4, "HSE06": -0.4}, "standard_deviation": {"r²SCAN": 0.52, "LAK": 0.53, "HSE06": 0.55}, "least": {"r²SCAN": -1.35, "LAK": -1.39, "HSE06": -1.43}, "most": {"r²SCAN": 0.45, "LAK": 0.46, "HSE06": 0.47}, "mean_by_the_atom's_neighbours,_or_for_a_hydroxyl's_H_by_its_O's": {"Ga2 (3 values)": {"r²SCAN": -0.98, "LAK": -0.97, "HSE06": -1.02}, "Ga2Zn (14 values)": {"r²SCAN": -0.29, "LAK": -0.3, "HSE06": -0.3}, "Ga3 (7 values)": {"r²SCAN": -0.22, "LAK": -0.23, "HSE06": -0.23}, "Ga3Zn (3 values)": {"r²SCAN": -0.05, "LAK": -0.08, "HSE06": -0.05}}}, "the Zn 2p shift of the most changed metal within 4 Å at charge +2, with the hole, in eV": {"values": 7, "how_many_of_those_are_of_a_form_that": {"leaves a lasting rearrangement of the film": 4}, "mean": {"r²SCAN": 0.42, "LAK": 0.42, "HSE06": 0.44}, "standard_deviation": {"r²SCAN": 0.44, "LAK": 0.45, "HSE06": 0.46}, "least": {"r²SCAN": -0.25, "LAK": -0.25, "HSE06": -0.26}, "most": {"r²SCAN": 0.86, "LAK": 0.87, "HSE06": 0.89}}, "the change from the perfect film in the mean initial-state shift of the O within 4 Å of the defect at charge +2, in eV": {"values": 35, "how_many_of_those_are_of_a_form_that": {"leaves a lasting rearrangement of the film": 16, "lies over another that a wider search found at its site": 9}, "mean": {"r²SCAN": 0.19}, "standard_deviation": {"r²SCAN": 0.16}, "least": {"r²SCAN": -0.29}, "most": {"r²SCAN": 0.46}}, "the change from the perfect film in the mean initial-state shift of the O within 4 Å of the defect at charge 0, in eV": {"values": 32, "how_many_of_those_are_of_a_form_that": {"leaves a lasting rearrangement of the film": 5}, "mean": {"r²SCAN": -0.04}, "standard_deviation": {"r²SCAN": 0.08}, "least": {"r²SCAN": -0.27}, "most": {"r²SCAN": 0.1}}, "the change from the perfect film in the number of the cell's O with an initial-state shift of over +0.8 eV at charge +2": {"values": 35, "how_many_of_those_are_of_a_form_that": {"leaves a lasting rearrangement of the film": 16, "lies over another that a wider search found at its site": 9}, "mean": {"r²SCAN": 2.14}, "standard_deviation": {"r²SCAN": 1.88}, "least": {"r²SCAN": -1.0}, "most": {"r²SCAN": 6.0}}, "the change from the perfect film in the number of the cell's O with an initial-state shift of over +0.8 eV at charge 0": {"values": 32, "how_many_of_those_are_of_a_form_that": {"leaves a lasting rearrangement of the film": 5}, "mean": {"r²SCAN": 0.19}, "standard_deviation": {"r²SCAN": 1.03}, "least": {"r²SCAN": -2.0}, "most": {"r²SCAN": 2.0}}}